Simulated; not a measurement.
{"formula": "Ti3TaPd2", "space_group": "P4/mmm", "property": "magnetic ground state among collinear orders", "method": {"name": "r²SCAN", "program": "dft", "known_error": "On metals with no moment on V to Ni or in an f shell in our tests, it told rightly whether a magnet has a net moment or is an antiferromagnet in 4 of 7, gave moments to 7 of 18 that have no magnetic order, and made weak magnets' moments several times too large. Its competing phases and elements may have used any of our builds. Put on one zero, their energies agreed within 0.13 meV per atom in nine of ten, but about one magnetic run in fifty ended in another state."}, "notes": ["The moments are spins alone, and a site's is that within a sphere whose radius is about 0.4 of its atom's shortest bond.", "A label such as Ti1 counts that element's sites, in the structure's order.", "The values with spin–orbit coupling rest on a further run, with no atom moved and the spins started along c. All the others leave it out.", "r²SCAN can give a metal moments that are too large, or that the real one lacks, and can choose the wrong order."], "caution": "Some of these results are doubtful; see the notes after them.", "values": {"magnetic_order": "antiferromagnetic", "kind_of_order_is_decided_in_this_method": false, "net_moment_μB_per_formula_unit": 0.0, "site_moments_μB": {"Ti1": [0.78, -0.78]}, "with_spin_orbit": {"sizes_of_spin_moments_μB": {"Ti": {"from": 0.01, "to": 0.77}}}, "without_it_on_the_same_k_points": {"sizes_of_spin_moments_μB": {"Ti": {"from": 0.0, "to": 0.77}}}, "list_of_orders": [{"order": "parallel spins", "energy_meV_per_magnetic_atom": 0}, {"order": "spins opposed in none of the Ti1–Ti1 pairs at 3.01 Å, none at 4.26 Å and all at 10.80 Å", "energy_meV_per_magnetic_atom": 1.5}, {"order": "the ground state's order (spins opposed in 1/4 of the Ti1–Ti1 pairs at 3.01 Å, half at 4.26 Å and none at 10.80 Å)", "energy_meV_per_magnetic_atom": 9.8}, {"order": "spins opposed in half of the Ti1–Ti1 pairs at 3.01 Å, half at 4.26 Å and none at 10.80 Å", "energy_meV_per_magnetic_atom": 25}]}, "structure": {"cell": {"a": 3.011, "c": 10.791}, "sites": [["Ti", "1a", 0, 0, 0], ["Ti", "2g", 0, 0, 0.3242], ["Ta", "1d", 0.5, 0.5, 0.5], ["Pd", "2h", 0.5, 0.5, 0.1698]], "relaxed_in": "r²SCAN", "starting_structure": "a calculated one from the Alexandria database"}, "ground_state": {"method": "r²SCAN", "program": "dft", "energy_above_hull_meV_per_atom": 46}, "notes_on_the_results": {"notes": ["By their coarse meshes of k-points, the list's energies can be several meV off.", "The magnetic order is undecided, since the lowest states are too close to rank with confidence. One of them has a net moment of 1.1 μB per formula unit, and the values are for another. Spins are opposed in 1/4 of the Ti1–Ti1 pairs at 3.01 Å and in half at 4.26 Å. The spins form (100) layers 3.0 Å apart, two up and two down.", "This is the lowest state found from nine collinear starts. The list's distances and energies, per magnetic atom, are from rougher runs with fewer k-points, on the structure relaxed from parallel spins. With the two compared states relaxed and with the full k-points, this state lies 1.7 meV per magnetic atom below parallel spins. The list leaves out further states, from +44 up. The atoms that count as magnetic here are 1/3 of the Ti.", "In its magnetic order, a distortion shifts atoms by up to 0.09 Å, which is averaged out in the structure that is given."]}}